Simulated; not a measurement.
{"formula": "K2BaHgCl6", "space_group": "R3", "property": "spin–orbit splittings at the band edges", "method": {"name": "r²SCAN with spin–orbit coupling", "program": "dft", "known_error": "In our tests on 11 semiconductors with no atom heavier than tellurium, r²SCAN's split-off energies were typically 5% under the measured ones (in Carrier and Wei, arXiv:cond-mat/0403409), while its gaps are usually too narrow, and its spin splittings have had only one test against measurement (Sakano et al., arXiv:1205.3005)."}, "notes": ["The bands, and so the gap, were made self-consistent with spin–orbit coupling, with no atom moved.", "Coordinates of k are in the reciprocal axes of the conventional cell.", "The remaining notes are on the crystal's structure and ground state.", "The gap of a halide in r²SCAN+rVV10 is typically 25 to 35% too narrow, by our tests."], "structure": {"cell": {"a": 7.619, "c": 19.016}, "sites": [["K", "3a", 0, 0, 0], ["K", "3a", 0, 0, 0.4974], ["Ba", "3a", 0, 0, 0.2178], ["Hg", "3a", 0, 0, 0.7139], ["Cl", "9b", 0.0065, 0.3941, 0.4492], ["Cl", "9b", 0.0713, 0.6931, 0.2897]], "relaxed_in": "r²SCAN+rVV10", "starting_structure": "a calculated one from the Alexandria database"}, "values": {"r²SCAN_gap_without_the_coupling_eV": 3.53, "r²SCAN_gap_with_the_coupling_eV": 3.48, "valence_top_at": "near k = (0.46, 0.04, 0.54)", "conduction_bottom_at": "Γ", "valence_spin_splitting_meV": 10, "valence_spin_splitting_coefficient_α_eV_Å": 0.13, "conduction_spin_splitting_meV": 0, "conduction_spin_splitting_coefficient_α_eV_Å": "under 0.05"}, "ground_state": {"method": "r²SCAN+rVV10", "program": "dft", "energy_above_hull_meV_per_atom": 91, "magnetic_order": "none"}, "notes_on_the_results": {"notes": ["Without the coupling, neither edge is a threefold level that lies clear of the other bands, so no split-off energy is given.", "Spins at the valence edge: the band's two branches lie 9.9 meV apart. The edge lies 0.042 Å⁻¹ from the zone-boundary point k = (0.5, 0, 0.5), where time reversal makes them meet, and 1.7 meV higher than the band there. Near that point they part by 2αk, with a linear coefficient α of 0.13 eV Å roughly along [3 −1 −1], under 0.05 along [1 −3 2], and next to nothing at right angles to both. The spins keep mostly to one axis, roughly along [3 0 1]. Their component along it makes up 99% of their squared length, with each direction of k weighted by its splitting squared. The points that are equivalent to it, or nearly, have other axes, and over them all the share is 35%. Rashba's pattern makes up 40% of the spins' squared length, with the same weights.", "Spins at the conduction edge: the band's two branches lie within 1 meV of each other. Near Γ they have no splitting that is linear in k, or one with a coefficient under 0.05 eV Å. The fit gives about 0.020, which is too small to be resolved here."]}, "run_times": {"this_property": ["r²SCAN single point, 2 runs (10 atoms): 9 s (3×3×3 k-mesh) and 17 s (5×5×5 k-mesh) on 4 vCPUs (Intel Xeon).", "r²SCAN single point with band energies, 3 runs (10 atoms, 3×3×3 k-mesh): from 10 s (bands at 7 k-points) to 21 s (bands at 41 k-points) on 4 vCPUs (Intel Xeon), summing to 42 s.", "r²SCAN+SOC single point with band energies (10 atoms, 3×3×3 k-mesh, with a search for the band edges over many further k-points): 40 s on 16 vCPUs (Intel Xeon).", "Together these used 15 vCPU-minutes."]}}